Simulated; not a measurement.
{"material": "amorphous SiO₂/largely crystalline HfO₂ with an oxide layer of Ga", "family": "dipole layers between amorphous silica and largely crystalline hafnia", "design": {"dopant": "Ga", "codopant": null, "share": 50}, "added_cations_1e14_per_cm2": {"Ga": 7.26}, "method": "Learned potentials made this structure. NEP89 quenched the two films, and PET-MAD relaxed them, and then, with every mass set to 25 u, melted the middle of the stack at 5000 K, held it at 3200 K for 4.5 ps, cooled it to 1400 K in 9 ps and then to 100 K, and relaxed it. r²SCAN at 500 eV (PAW, Γ point, dipole correction) then relaxed it for up to 12 steps, towards 0.12 eV/Å. Atoms tagged 0 stayed where the potentials put them, and those tagged 2 moved as one body. The undoped stacks' and crystalline oxides' values were calculated beforehand in the DFT code, with the same PAW files. A threshold shift is the vacuum step of a blank, which is the same stack with a layer of HfO₂, less this stack's.", "check_against_measurements": "This method missed its check: for six elements, differences between mean shifts were 0.32 V off, where 0.25 was allowed and predicting no change gives 0.44. That supports a large change's direction, and not its size. The other quantities are unchecked. No measured shift was compared for Ga.", "limits": "There is no silicon channel, gate metal or fixed charge, and the layer was put at the interface by hand. The potentials have no explicit long-range electrostatics. PET-MAD's energies favour large dipoles more than r²SCAN's do, so it probably exaggerates differences between layers. The slab's free faces can set its gap. The melt's height is fixed by an assumed volume for each oxide, which the added thickness mostly repeats.", "note": "This is one small glass. Its step scatters from glass to glass by 0.6 to 1.2 V, depending on the layer, so only the mean of many is a prediction. A state's shares are as the DFT code divides it among the atoms, and another division would give other shares.", "zero_of_the_shifts": "The blank only adds HfO₂ to HfO₂, which should shift nothing, yet its vacuum step lies 0.26 ± 0.05 V from that of the stack with no layer, for an unknown cause. So the zero of these shifts is unsure by about that much, and those from the blank were mostly more negative than the measured ones.", "threshold_shift_of_all_cells_V": {"mean": 0.137, "standard_error": 0.067, "cells": 128, "mean_from_the_stack_with_no_layer": 0.402}, "r2SCAN": {"vacuum_step_hafnia_less_silica_eV": -1.105, "slab_gap_eV": 3.507, "highest_filled_state_shares": {"O": 0.95, "Si": 0.0, "Hf": 0.05, "Ga": 0.0}, "lowest_empty_state_shares": {"O": 0.56, "Si": 0.02, "Hf": 0.04, "Ga": 0.37}, "threshold_shift_V": 0.371, "largest_force_left_eV_per_angstrom": 0.087, "dopants": {"Ga": {"effective_coordination_number": 3.78, "oxygen_bond_angstrom": 1.84, "share_of_its_oxygens_on_Si": 0.25, "share_of_its_oxygens_on_Hf": 0.6}}, "Si_O_Si_bridges": 45, "oxygens_on_one_Si": 6, "O_O_bonds": 0}, "structure_from_the_learned_potentials": {"cell_angstrom": [10.5, 10.5, 29.0], "elements": "O O Si O O O O O O O Si O O O Si Si O O Si Si O O Si Si O O Si O Si Si O Si Si Si Si Si O Si Si O Si O Si O O O O O Si O O O O O O Si O O O O O O O Si O O Si O O O O O O Hf Hf Hf O O O Hf O O O O O Hf O O O Hf Hf Hf O O O Hf O O O O O Hf O O O O O O O Hf O O O O Hf O Hf O O Hf Hf O O O Hf O O O O O Hf O Hf Hf Hf Hf O Hf O O O Hf O Hf O Ga O O O Ga O Ga O Ga O O O Ga Ga O O Ga Ga O", "tags": "10100010110100101111011010000011100011111111101011110000100000100001011122112221211122111112122221211212212122121111121221112222222111121112222111111111111111111111", "positions_angstrom": [[8.147, 8.743, 10.177], [10.096, 2.97, 6.326], [0.727, 9.599, 11.431], [10.276, 7.886, 8.449], [8.275, 9.634, 7.806], [0.673, 5.413, 7.568], [8.305, 4.829, 10.659], [6.567, 9.819, 5.661], [1.281, 6.402, 10.012], [10.182, 1.651, 14.44], [7.968, 6.648, 6.675], [5.128, 5.941, 13.565], [10.433, 0.871, 7.87], [6.603, 4.826, 8.667], [4.488, 6.01, 12.038], [10.237, 1.318, 6.316], [2.428, 1.254, 13.884], [2.041, 0.53, 19.819], [7.847, 1.943, 11.719], [1.828, 5.104, 10.786], [8.426, 7.992, 5.819], [3.397, 2.246, 11.474], [3.635, 1.198, 12.708], [3.906, 7.888, 8.225], [4.477, 7.623, 11.87], [9.047, 0.356, 5.691], [1.273, 0.52, 8.701], [5.052, 3.951, 6.845], [8.095, 9.594, 6.193], [8.754, 8.41, 8.758], [2.734, 4.2, 9.807], [3.577, 8.828, 11.26], [3.126, 2.64, 9.934], [2.573, 0.771, 6.162], [4.541, 2.48, 7.296], [5.128, 10.182, 6.326], [2.006, 8.618, 11.65], [8.598, 1.99, 14.718], [8.254, 9.218, 11.706], [7.432, 8.252, 12.666], [6.751, 4.423, 10.277], [3.936, 10.257, 11.963], [0.875, 0.676, 13.919], [1.841, 1.821, 9.432], [4.858, 1.704, 13.608], [2.347, 10.496, 7.597], [6.715, 2.844, 10.865], [4.578, 6.407, 8.076], [9.578, 3.818, 10.365], [0.449, 4.301, 11.128], [5.551, 5.245, 11.064], [9.243, 2.359, 10.985], [7.896, 7.128, 8.244], [5.435, 1.147, 7.008], [3.135, 2.264, 6.5], [9.962, 4.317, 7.288], [7.778, 0.301, 11.73], [4.354, 2.448, 8.903], [2.32, 7.533, 7.986], [6.473, 6.124, 6.318], [8.878, 5.3, 6.565], [1.109, 0.936, 5.481], [3.909, 8.683, 9.669], [0.96, 6.769, 8.461], [9.624, 3.639, 8.735], [4.681, 8.892, 7.211], [5.628, 5.337, 7.468], [0.769, 0.447, 12.309], [3.78, 10.468, 5.402], [9.852, 8.933, 11.958], [4.544, 0.716, 16.221], [0.802, 9.99, 9.858], [5.839, 5.745, 21.587], [7.094, 2.243, 23.169], [8.681, 3.86, 18.296], [6.134, 2.262, 19.535], [8.562, 5.747, 21.774], [5.84, 2.243, 21.587], [5.802, 0.494, 23.544], [6.228, 10.05, 16.12], [5.8, 7.5, 23.543], [4.753, 0.423, 19.838], [1.434, 7.662, 16.764], [4.697, 4.043, 19.941], [0.547, 3.995, 23.535], [9.678, 7.495, 22.062], [5.66, 3.839, 15.196], [2.056, 7.384, 19.457], [7.217, 5.137, 17.46], [3.546, 0.608, 18.21], [8.71, 0.591, 18.418], [7.096, 9.242, 23.169], [1.922, 5.323, 17.671], [3.314, 2.246, 21.783], [5.842, 9.24, 21.585], [9.676, 3.995, 22.061], [0.548, 0.494, 23.536], [10.268, 9.765, 17.856], [8.564, 9.244, 21.775], [4.787, 2.392, 18.076], [3.426, 6.596, 15.733], [4.426, 7.498, 22.073], [10.012, 7.596, 19.756], [8.243, 7.493, 23.592], [2.988, 3.995, 23.595], [4.798, 7.521, 19.87], [5.8, 3.997, 23.544], [3.291, 3.723, 15.877], [8.241, 3.995, 23.587], [1.839, 9.244, 23.169], [9.961, 4.007, 19.931], [0.546, 7.495, 23.536], [7.704, 6.003, 14.652], [7.402, 9.653, 17.71], [5.986, 5.709, 19.37], [2.46, 9.442, 17.99], [0.908, 2.218, 19.496], [0.59, 5.739, 21.579], [8.589, 3.328, 15.699], [1.84, 5.743, 23.167], [7.095, 5.745, 23.168], [1.995, 3.995, 19.742], [7.269, 0.442, 19.861], [7.255, 4.042, 19.752], [9.677, 0.496, 22.063], [3.312, 9.248, 21.783], [2.988, 0.496, 23.598], [3.312, 5.747, 21.781], [0.587, 2.243, 21.581], [8.243, 0.494, 23.59], [4.428, 0.496, 22.074], [9.992, 0.473, 19.994], [0.798, 5.699, 19.405], [0.994, 9.295, 19.477], [6.128, 9.173, 19.421], [4.428, 3.997, 22.072], [7.48, 2.174, 18.003], [3.393, 3.92, 18.227], [7.269, 7.388, 19.134], [0.589, 9.24, 21.581], [8.56, 2.244, 21.775], [1.841, 2.244, 23.167], [2.986, 7.495, 23.596], [3.349, 7.556, 17.866], [4.532, 5.73, 17.968], [6.514, 7.299, 13.878], [2.275, 2.17, 17.924], [0.338, 5.671, 14.803], [0.768, 9.82, 14.787], [4.405, 2.315, 15.283], [5.956, 8.479, 15.091], [4.345, 5.139, 15.206], [9.181, 7.876, 16.396], [7.208, 4.518, 15.732], [2.93, 5.486, 11.969], [4.915, 9.104, 17.747], [9.983, 2.233, 18.051], [1.652, 6.02, 15.966], [8.878, 7.316, 18.241], [7.75, 0.76, 15.401], [7.908, 2.4, 13.284], [0.3, 8.989, 16.292], [9.344, 6.437, 15.294], [9.756, 5.66, 17.962]]}, "structure_after_r2SCAN": {"cell_angstrom": [10.5, 10.5, 29.0], "elements": "O O Si O O O O O O O Si O O O Si Si O O Si Si O O Si Si O O Si O Si Si O Si Si Si Si Si O Si Si O Si O Si O O O O O Si O O O O O O Si O O O O O O O Si O O Si O O O O O O Hf Hf Hf O O O Hf O O O O O Hf O O O Hf Hf Hf O O O Hf O O O O O Hf O O O O O O O Hf O O O O Hf O Hf O O Hf Hf O O O Hf O O O O O Hf O Hf Hf Hf Hf O Hf O O O Hf O Hf O Ga O O O Ga O Ga O Ga O O O Ga Ga O O Ga Ga O", "tags": "10100010110100101111011010000011100011111111101011110000100000100001011122112221211122111112122221211212212122121111121221112222222111121112222111111111111111111111", "positions_angstrom": [[8.235, 8.799, 10.181], [10.096, 2.97, 6.326], [0.837, 9.648, 11.404], [10.276, 7.886, 8.449], [8.275, 9.634, 7.806], [0.673, 5.413, 7.568], [8.348, 4.86, 10.647], [6.567, 9.819, 5.661], [1.294, 6.424, 10.015], [10.486, 1.747, 14.294], [7.968, 6.648, 6.675], [5.334, 5.938, 13.464], [10.433, 0.871, 7.87], [6.603, 4.826, 8.667], [4.568, 6.04, 11.997], [10.237, 1.318, 6.316], [2.693, 1.302, 13.8], [2.506, 0.567, 19.544], [7.924, 1.998, 11.703], [1.866, 5.133, 10.784], [8.426, 7.992, 5.819], [3.484, 2.308, 11.43], [3.853, 1.25, 12.606], [3.906, 7.888, 8.225], [4.551, 7.652, 11.869], [9.047, 0.356, 5.691], [1.273, 0.52, 8.701], [5.052, 3.951, 6.845], [8.095, 9.594, 6.193], [8.754, 8.41, 8.758], [2.721, 4.218, 9.77], [3.664, 8.855, 11.244], [3.123, 2.663, 9.91], [2.573, 0.771, 6.162], [4.541, 2.48, 7.296], [5.128, 10.182, 6.326], [2.1, 8.657, 11.655], [8.916, 2.061, 14.6], [8.356, 9.312, 11.688], [7.523, 8.326, 12.598], [6.798, 4.441, 10.262], [4.086, 10.296, 11.868], [1.149, 0.755, 13.773], [1.84, 1.818, 9.444], [5.14, 1.764, 13.404], [2.347, 10.496, 7.597], [6.775, 2.877, 10.865], [4.578, 6.407, 8.076], [9.622, 3.846, 10.359], [0.484, 4.333, 11.134], [5.591, 5.278, 10.997], [9.308, 2.374, 10.94], [7.896, 7.128, 8.244], [5.435, 1.147, 7.008], [3.135, 2.264, 6.5], [9.962, 4.317, 7.288], [7.835, 0.366, 11.737], [4.354, 2.448, 8.903], [2.32, 7.533, 7.986], [6.473, 6.124, 6.318], [8.878, 5.3, 6.565], [1.109, 0.936, 5.481], [3.95, 8.676, 9.657], [0.96, 6.769, 8.461], [9.624, 3.639, 8.735], [4.681, 8.892, 7.211], [5.628, 5.337, 7.468], [1.004, 0.551, 12.167], [3.78, 10.468, 5.402], [9.948, 9.068, 11.987], [4.941, 0.737, 15.976], [0.844, 9.942, 9.815], [6.352, 5.805, 21.313], [7.607, 2.303, 22.894], [9.131, 3.918, 18.021], [6.584, 2.333, 19.26], [9.075, 5.807, 21.5], [6.353, 2.304, 21.312], [6.315, 0.554, 23.269], [6.592, 10.042, 15.929], [6.313, 7.56, 23.269], [5.227, 0.49, 19.58], [1.73, 7.683, 16.578], [5.18, 4.111, 19.652], [1.06, 4.056, 23.261], [10.191, 7.556, 21.787], [6.018, 3.888, 15.072], [2.525, 7.44, 19.172], [7.643, 5.245, 17.228], [3.976, 0.652, 17.982], [9.135, 0.648, 18.165], [7.609, 9.302, 22.894], [2.322, 5.336, 17.413], [3.827, 2.306, 21.508], [6.355, 9.301, 21.311], [10.19, 4.056, 21.786], [1.061, 0.555, 23.262], [10.642, 9.774, 17.617], [9.077, 9.305, 21.5], [5.215, 2.437, 17.804], [3.736, 6.68, 15.537], [4.939, 7.558, 21.799], [10.481, 7.639, 19.496], [8.756, 7.554, 23.317], [3.502, 4.056, 23.321], [5.282, 7.561, 19.602], [6.314, 4.058, 23.269], [3.649, 3.745, 15.685], [8.754, 4.056, 23.313], [2.352, 9.304, 22.894], [10.44, 4.056, 19.641], [1.06, 7.555, 23.262], [8.031, 6.007, 14.389], [7.815, 9.697, 17.486], [6.447, 5.77, 19.073], [2.862, 9.504, 17.66], [1.351, 2.275, 19.222], [1.103, 5.8, 21.305], [8.971, 3.406, 15.566], [2.353, 5.803, 22.893], [7.608, 5.806, 22.894], [2.465, 4.054, 19.507], [7.744, 0.514, 19.622], [7.729, 4.109, 19.483], [10.19, 0.556, 21.788], [3.825, 9.308, 21.508], [3.501, 0.556, 23.324], [3.826, 5.807, 21.507], [1.1, 2.304, 21.306], [8.756, 0.554, 23.316], [4.941, 0.556, 21.8], [10.474, 0.538, 19.715], [1.249, 5.755, 19.14], [1.443, 9.344, 19.193], [6.586, 9.226, 19.18], [4.941, 4.058, 21.797], [7.91, 2.238, 17.748], [3.82, 3.966, 17.987], [7.74, 7.451, 18.9], [1.102, 9.301, 21.306], [9.073, 2.305, 21.5], [2.354, 2.305, 22.893], [3.499, 7.556, 23.322], [3.759, 7.628, 17.563], [4.97, 5.776, 17.642], [6.729, 7.255, 13.763], [2.707, 2.22, 17.68], [0.69, 5.753, 14.522], [1.028, 9.858, 14.554], [4.809, 2.368, 15.109], [6.268, 8.386, 15.054], [4.686, 5.191, 15.15], [9.515, 7.902, 16.116], [7.576, 4.573, 15.53], [3.006, 5.518, 11.933], [5.325, 9.188, 17.534], [10.419, 2.28, 17.782], [1.961, 6.067, 15.748], [9.324, 7.372, 17.985], [8.126, 0.795, 15.263], [8.112, 2.503, 13.243], [0.624, 9.002, 16.046], [9.672, 6.472, 15.008], [10.193, 5.724, 17.695]]}, "run_times": ["melt and quench of 2 cells with the learned potential PET-MAD, 64 runs (164 atoms): 2,658 to 6,344 s each on 4 vCPUs (AMD EPYC, Intel Xeon).", "r²SCAN relaxation, 128 runs (164 atoms): 89 to 1,094 s each on 16 vCPUs (AMD EPYC, Intel Xeon).", "HSE06 single point, 4 runs (164 atoms): 358 to 728 s each on 16 vCPUs (AMD EPYC, Intel Xeon)."]}